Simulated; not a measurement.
{"formula": "ZnAuO2", "space_group": "R-3m", "property": "relaxed structure and formation energy", "method": {"name": "r²SCAN", "program": "our DFT code", "known_error": "On oxides and halides in our tests, it missed measured formation enthalpies by 0.07 eV per atom and volumes by 1% on average. Its competing phases and elements may have used any of our builds. Put on one zero, their energies agreed within 0.13 meV per atom in nine of ten, but about one magnetic run in fifty ended in another state."}, "notes": ["A learned potential took the relaxation's first steps, and DFT finished it. No distortion of lower symmetry was looked for, except any that an order of spins or orbitals brings, so the crystal may be unstable against one.", "The values with spin–orbit coupling rest on a further run, with no atom moved. All the others leave it out. In our tests on six compounds, our DFT code and VASP differed by 0.01 eV per atom on average in the coupling's effect on the formation energy.", "The hull is built from a list of measured and predicted phases of these elements, in the same method. Most of those were relaxed by a learned potential and then loosely by DFT, which in a few left the potential's cell as it was.", "In our tests the cohesive energies of 22 transition metals missed by 0.4 eV per atom on average, and a compound carries its elements' errors in proportion.", "The states at the Fermi level are averaged over about 0.1 eV.", "The formation energy is relative to hcp Zn, fcc Au and O₂ molecules."], "values": {"formation_energy_eV_per_atom": -0.806, "energy_above_hull_meV_per_atom": 95, "cohesive_energy_eV_per_atom": 3.45, "band_gap_eV": 0.0, "states_at_fermi_level_per_eV_per_atom": 0.65, "unenhanced_sommerfeld_coefficient_mJ_per_K2_per_mol_of_atoms": 1.54, "density_g_per_cm3": 10.07, "volume_Å3_per_atom": 12.13, "magnetic_order": "none", "formation_energy_with_spin_orbit_eV_per_atom": -0.82, "band_gap_with_spin_orbit_eV": 0.0, "states_at_fermi_level_with_spin_orbit_per_eV_per_atom": 0.64, "dimensions_of_bonding": 3, "is_polar": false, "nearest_neighbours_Å": {"Au–O": 1.98, "Zn–O": 2.05}, "neighbours": {"Zn": "6 O at 2.05 Å [ZnO₆ octahedron, angles 85 to 95°]", "Au": "2 O at 1.98 Å (180° apart)", "O": "1 Au at 1.98 Å and 3 Zn at 2.05 Å"}, "shortest_distances_of_other_pairs_Å": {"Zn–Zn": 3.03, "Au–Au": 3.03, "Zn–Au": 3.51}, "lowest_mixture_of_other_formulas": [{"formula": "ZnAu2O4", "space_group": "C2/m", "share_of_atoms": 0.583, "formation_energy_eV_per_atom": -0.609, "structure_is_from": "our own calculations"}, {"formula": "ZnO", "space_group": "P6_3mc", "share_of_atoms": 0.333, "formation_energy_eV_per_atom": -1.636, "structure_is_from": "the Materials Project"}, {"formula": "Au", "share_of_atoms": 0.083}], "energy_above_that_mixture_meV_per_atom": 95}, "structure": {"cell": {"a": 3.035, "c": 18.253}, "sites": [["Zn", "3a", 0, 0, 0], ["Au", "3b", 0, 0, 0.5], ["O", "6c", 0, 0, 0.3917]], "relaxed_in": "r²SCAN", "before_relaxation": {"source": "a calculated one from the Alexandria database", "space_group": "R-3m", "cell": {"a": 3.102, "c": 18.463}, "sites": [["Zn", "3a", 0, 0, 0], ["Au", "3b", 0, 0, 0.5], ["O", "6c", 0, 0, 0.3913]]}}, "notes_on_the_results": {"notes": ["Through its 6 O, Zn shares edges with 6 Zn. That count leaves out Au.", "Another structure of this formula, one built by analogy with a form of CdAuO₂, in space group P-1, lies 9 meV per atom below the crystal. That structure has a formation energy of −0.815 eV per atom and 12.4 Å³ per atom, and is listed with 8 atoms in its primitive cell. On its own mesh of k-points, that structure's gap is 0.9 eV in r²SCAN (a full calculation, which looks between those k-points, may find it up to 1 eV narrower, or closed).", "Weak moments appear on a coarse mesh of k-points, but not on the finest."]}, "run_times": {"relaxation_and_ground_state": ["The learned potential PET-MAD, first guess at the structure, which DFT may not use (4 atoms): 11 s on 4 vCPUs (Intel Xeon).", "Our DFT code, r²SCAN single point, 8 runs: from 4 s (4 atoms, 578 k-points, light settings) to 10 s (4 atoms, 784 k-points, spin-polarised, light settings) on 4 vCPUs (Intel Xeon), summing to 51 s.", "Our DFT code, r²SCAN single point, 4 runs (8 atoms, 392 k-points, spin-polarised, light settings): 4 to 8 s each on 16 vCPUs (AMD EPYC), summing to 24 s.", "Our DFT code, r²SCAN relaxation, 2 runs (4 atoms, 800 k-points, spin-polarised, 6 steps): 9 s each on 4 vCPUs (AMD EPYC).", "Our DFT code, r²SCAN relaxation, 2 runs (4 atoms, 5,324 k-points, spin-polarised, 4 steps): 24 to 28 s each on 16 vCPUs.", "Our DFT code, r²SCAN single point with band energies (4 atoms, 1,323 k-points, bands at 438 k-points): 12 s on 4 vCPUs (AMD EPYC).", "Our DFT code, r²SCAN single point with density of states (4 atoms, 3,200 k-points): 40 s on 4 vCPUs (Intel Xeon).", "Our DFT code, r²SCAN+SOC single point with density of states (4 atoms, 3,200 k-points): 18 s on 16 vCPUs (AMD EPYC).", "Together these used 34 vCPU-minutes."]}}